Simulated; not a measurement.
{"formula": "Fr3As2Br9", "space_group": "P-3m1", "property": "electric field gradients and quadrupole couplings", "method": {"name": "r²SCAN+rVV10", "program": "dft", "known_error": "In our tests on 74 crystals, 83 quadrupole couplings of various elements lay typically 10% from the measured ones, and within 25% four times in five, though small ones can be far off."}, "notes": ["The gradients are for atoms at rest. Vzz is the tensor's principal value of largest size. A coupling is the size of eQVzz/h, for the isotope's tabulated quadrupole moment Q (Stone, IAEA, INDC(NDS)-0833, 2021). A site's number counts its element's sites in the structure's order.", "We haven't compared a gradient at Fr1 and Fr2 with measurement, so the known error doesn't cover it.", "The values leave out spin–orbit coupling.", "The remaining notes are on the crystal's structure and ground state.", "Nearly all the compounds of Fr from which the hull is built are copies of like elements' compounds, so a missing competing phase is likelier than usual.", "The gap of a halide in r²SCAN+rVV10 is typically 25 to 35% too narrow, by our tests."], "structure": {"cell": {"a": 7.707, "c": 9.436}, "sites": [["Fr", "1a", 0, 0, 0], ["Fr", "2d", "1/3", "2/3", 0.3247], ["As", "2d", "1/3", "2/3", 0.8126], ["Br", "3e", 0.5, 0, 0], ["Br", "6i", 0.1751, 0.8249, 0.6694]], "relaxed_in": "r²SCAN+rVV10", "starting_structure": "a guess, made by putting other elements into another crystal's structure, with its cell estimated from like compounds, by learned potentials and a fit to DFT's volumes"}, "values": {"sites": {"Fr1": {"Vzz_1e21_V_per_m2": 4.5, "asymmetry": 0.0}, "Fr2": {"Vzz_1e21_V_per_m2": -2.29, "asymmetry": 0.0}, "As": {"Vzz_1e21_V_per_m2": -3.17, "asymmetry": 0.0, "isotope": "75As", "quadrupole_coupling_size_MHz": 23.8, "highest_NQR_line_MHz": 11.9}, "Br1": {"Vzz_1e21_V_per_m2": 32.3, "asymmetry": 0.01, "Vzz_axis": "towards a neighbouring As", "isotope": "79Br", "quadrupole_coupling_size_MHz": 241, "highest_NQR_line_MHz": 120}, "Br2": {"Vzz_1e21_V_per_m2": 41.9, "asymmetry": 0.01, "Vzz_axis": "towards a neighbouring As", "isotope": "79Br", "quadrupole_coupling_size_MHz": 313, "highest_NQR_line_MHz": 156}}}, "ground_state": {"method": "r²SCAN+rVV10", "program": "dft", "energy_above_hull_meV_per_atom": 0, "magnetic_order": "none"}, "notes_on_the_results": {"notes": ["By Löwdin's projections, Br1's p orbital along the axis of Vzz holds 1.61 electrons, and the two across it 1.94 each on average; Br2's p orbital along the axis of Vzz holds 1.50 electrons, and the two across it 1.93 each on average. These counts move charge from anions to cations, so they compare only between sites with like neighbours, and to about 0.03 electron. In our tests such counts followed large changes of a gradient, but not always those of about 10%."]}, "run_times": {"this_property": ["r²SCAN+rVV10 single point with electric field gradients (14 atoms, 100 k-points): 60 s on 4 vCPUs (Intel Xeon).", "r²SCAN+rVV10 single point (14 atoms, 100 k-points): 85 s on 4 vCPUs (Intel Xeon).", "Together these used 9.7 vCPU-minutes."]}}